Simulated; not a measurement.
{"formula": "Sr21In8Pb7", "space_group": "Fm-3m", "property": "relaxed structure and formation energy", "method": {"name": "r²SCAN", "program": "our DFT code", "known_error": "On alloys and other crystals with few anions or none in our tests, it missed measured formation enthalpies by 0.05 eV per atom and volumes by 1.5% on average. Its competing phases and elements may have used any of our builds. Put on one zero, their energies agreed within 0.13 meV per atom in nine of ten, but about one magnetic run in fifty ended in another state."}, "notes": ["A learned potential took the relaxation's first steps, and DFT finished it. No distortion of lower symmetry was looked for, except any that an order of spins or orbitals brings, so the crystal may be unstable against one.", "The values with spin–orbit coupling rest on a further run, with no atom moved and the spins started along c. All the others leave it out. In our tests on six compounds, our DFT code and VASP differed by 0.01 eV per atom on average in the coupling's effect on the formation energy.", "The hull is built from a list of measured and predicted phases of these elements, in the same method. Most of those were relaxed by a learned potential and then loosely by DFT, which in a few left the potential's cell as it was.", "Without spin–orbit coupling, which lowers free atoms of Tl, Pb, Bi and Po, the cohesive energy is too high.", "The states at the Fermi level are averaged over about 0.1 eV.", "A label such as Sr1 counts that element's sites, in the structure's order.", "The formation energy is relative to fcc Sr (ferromagnetic in r²SCAN, unlike the real metal; the moments lower that metal by about 8 meV per Sr atom), tetragonal In and fcc Pb.", "Our list of phases has no other structure of this formula, so none was compared."], "caution": "Some of these results are doubtful; see the notes after them.", "values": {"formation_energy_eV_per_atom": -0.652, "energy_above_hull_meV_per_atom": 6, "cohesive_energy_eV_per_atom": 2.78, "band_gap_eV": 0.0, "states_at_fermi_level_per_eV_per_atom": 0.67, "unenhanced_sommerfeld_coefficient_mJ_per_K2_per_mol_of_atoms": 1.57, "density_g_per_cm3": 5.16, "volume_Å3_per_atom": 37.61, "magnetic_order": "ferromagnetic", "kind_of_order_is_decided_in_this_method": true, "net_moment_μB_per_formula_unit": 1.09, "formation_energy_with_spin_orbit_eV_per_atom": -0.671, "band_gap_with_spin_orbit_eV": 0.0, "dimensions_of_bonding": 3, "is_polar": false, "nearest_neighbours_Å": {"In–In": 3.01, "Sr–In": 3.42, "Sr–Pb": 3.51}, "neighbours": {"Sr1": "6 Pb at 3.73 Å and 8 Sr at 3.90 Å", "Sr2": "3 Pb at 3.51 Å, 3 In at 3.55 Å and 10 Sr (1 at 3.90, 6 at 4.41 and 3 at 4.50 Å)", "Sr3": "2 In at 3.42 Å, 3 Pb (2 at 3.59 and 1 at 3.93 Å) and 8 Sr (4 at 3.93 and 4 at 4.41 Å)", "In": "3 In at 3.01 Å and 6 Sr (3 at 3.42 and 3 at 3.55 Å)", "Pb1": "12 Sr at 3.93 Å [cuboctahedron]", "Pb2": "9 Sr (4 at 3.51, 4 at 3.59 and 1 at 3.73 Å)"}, "lowest_mixture_of_other_formulas": [{"formula": "Sr2Pb", "space_group": "Pnma", "share_of_atoms": 0.583, "formation_energy_eV_per_atom": -0.718, "structure_is_from": "the Materials Project"}, {"formula": "SrIn", "space_group": "Fdd2", "share_of_atoms": 0.333, "formation_energy_eV_per_atom": -0.564, "structure_is_from": "the Materials Project"}, {"formula": "SrIn2", "space_group": "P6_3/mmc", "share_of_atoms": 0.083, "formation_energy_eV_per_atom": -0.621, "structure_is_from": "the Materials Project"}], "energy_above_that_mixture_meV_per_atom": 6}, "structure": {"cell": {"a": 17.562}, "sites": [["Sr", "4a", 0, 0, 0], ["Sr", "32f", 0.1282, 0.1282, 0.1282], ["Sr", "48i", 0.5, 0.1581, 0.1581], ["In", "32f", 0.3105, 0.3105, 0.3105], ["Pb", "4b", 0.5, 0.5, 0.5], ["Pb", "24e", 0.2124, 0, 0]], "relaxed_in": "r²SCAN", "before_relaxation": {"source": "a calculated one from the Materials Project", "space_group": "Fm-3m", "cell": {"a": 17.699}, "sites": [["Sr", "4a", 0, 0, 0], ["Sr", "32f", 0.1277, 0.1277, 0.1277], ["Sr", "48i", 0.5, 0.1589, 0.1589], ["In", "32f", 0.3109, 0.3109, 0.3109], ["Pb", "4b", 0.5, 0.5, 0.5], ["Pb", "24e", 0.2127, 0, 0]]}}, "notes_on_the_results": {"notes": ["The relaxed crystal is itself among the listed phases, one from the Materials Project, and the Materials Project or the COD lists a sample in its space group.", "DFT often gives a metal weak moments that the real one lacks, so this one's may not be real.", "Its Fermi level lies less than 0.1 eV below a gap of about 0.7 eV, with 2 holes between them for every 36 atoms.", "Its states at the Fermi level have no value with spin–orbit coupling, since the ground state and the further runs with it and without it don't all have the same net moment, which may or may not be the coupling's doing.", "The moments vanish in a run with spin–orbit coupling, so the magnetic order that is given may exist only without it."]}, "run_times": {"relaxation_and_ground_state": ["The learned potential PET-MAD, first guess at the structure, which DFT may not use (36 atoms): 11 s on 4 vCPUs (AMD EPYC).", "Our DFT code, r²SCAN single point, 2 runs (36 atoms): 33 s (3×3×3 k-mesh, light settings) and 84 s (2×2×2 k-mesh, spin-polarised) on 4 vCPUs (Intel Xeon).", "Our DFT code, r²SCAN single point, 5 runs (light settings): from 10 s (36 atoms, 32 k-points) to 48 s (72 atoms, 16 k-points, spin-polarised) on 16 vCPUs (AMD EPYC), summing to 2.0 min.", "Our DFT code, r²SCAN relaxation, 3 runs (36 atoms): from 22 s (3×3×3 k-mesh, 5 steps) to 30 s (4×4×4 k-mesh, spin-polarised, 2 steps) on 16 vCPUs, summing to 78 s.", "Our DFT code, r²SCAN relaxation (36 atoms, 4×4×4 k-mesh, spin-polarised, 2 steps): 14 min on 32 vCPUs (Intel Xeon).", "Our DFT code, r²SCAN single point with band energies, 3 runs (36 atoms, 4×4×4 k-mesh, spin-polarised): from 28 s (bands at 6 k-points) to 46 s (bands at 20 k-points) on 16 vCPUs (AMD EPYC), summing to 1.9 min.", "Our DFT code, r²SCAN single point with density of states (36 atoms, 16 k-points, 128-point k-mesh for the density of states, spin-polarised): 54 s on 16 vCPUs (Intel Xeon).", "Our DFT code, r²SCAN+SOC single point with density of states, 2 runs (36 atoms, 16 k-points, 128-point k-mesh for the density of states): 1.9 to 3.7 min each on 16 vCPUs.", "Together these used 11 vCPU-hours."]}}